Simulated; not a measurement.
{"formula": "Sr2Ag2IrO6", "space_group": "C2/m", "property": "Mössbauer parameters", "of": {"nucleus": "193Ir"}, "method": {"name": "r²SCAN", "program": "dft", "known_error": "These runs use the DFT code's usual PAW data, as the ground state did."}, "notes": ["The hyperfine field rests on the calculated magnetic order, leaves out its orbital and dipolar parts, which can be as large, and isn't given as a value. It has hardly been tested at this nucleus, and may be several times off.", "Spin–orbit coupling is left out, which can move the gradients at and beside Ir. In our tests it moved some heavy elements' by next to nothing, and Bi's in Bi₂Se₃ by over half.", "The gradients are those of the magnetic state, whose order, uneven filling of the orbitals or slight distortion can give a site a gradient or an asymmetry that the structure's symmetry forbids.", "The gradient at Ir depends on how its open d shell is filled, which spin–orbit coupling, left out here, can change. In our tests on four salts of Fe with nearly degenerate d orbitals, the splittings were mostly 1.6 to 3 times too large.", "The remaining notes are on the crystal's structure and ground state.", "The magnetic orders were compared without spin–orbit coupling, which is strong on Ir, and can change which is lowest.", "r²SCAN can choose the wrong magnetic order, or give one to a crystal that really has none."], "caution": "The crystal's structure or ground state is in some doubt; see the notes after the results.", "structure": {"cell": {"a": 6.068, "b": 10.602, "c": 6.169, "beta": 94.2}, "sites": [["Ag", "4g", 0, 0.1373, 0], ["Sr", "4h", 0, 0.335, 0.5], ["Ir", "2c", 0, 0, 0.5], ["O", "4i", 0.2745, 0, 0.6667], ["O", "8j", 0.1184, 0.1361, 0.3233]], "relaxed_in": "r²SCAN", "starting_structure": "a calculated one from the Alexandria database"}, "values": {"sites": {"Ir": {"isomer_shift_mm_per_s": 0.69, "quadrupole_splitting_mm_per_s": -4.57, "Vzz_1e21_V_per_m2": -29.5, "asymmetry": 0.19, "Vzz_axis": "towards a neighbouring O", "contact_hyperfine_field_T": null}}}, "ground_state": {"method": "r²SCAN", "program": "dft", "energy_above_hull_meV_per_atom": 102, "magnetic_order": "antiferromagnetic"}, "notes_on_the_results": {"notes": ["The parameters are for atoms at rest. Velocities are for the γ ray of 73 keV. The splitting has the sign of eQVzz, for the ground level's tabulated quadrupole moment Q of +751 mb (Stone, IAEA, INDC(NDS)-0833, 2021).", "At Ir the calculation gives a contact hyperfine field of size 84.9 T.", "By Löwdin's projections in the DFT code, Ir's d orbitals hold 6.56 electrons, and dxy + dx²−y² − (dxz + dyz)/2 − dz² is 0.00, with z along the axis of Vzz. These counts move charge from anions to cations, so they compare only between sites with like neighbours, and to about 0.03 electron. A positive imbalance makes Vzz more positive, but uneven p orbitals, which aren't counted, often outweigh it.", "The isomer shift is against Ir metal, from the density at the nucleus by a straight line that is fitted to the measured shifts of 7 sites. So few sites make the known error itself unsure, and five of them are complex ions, which we calculated in salts of our own choice.", "The remaining notes are on the crystal's structure and ground state.", "Without a U, the gap in r²SCAN of a compound with moments on an open d shell can be several times too narrow."]}, "run_times": {"this_property": ["r²SCAN single point with electric field gradients (22 atoms, 256 k-points, spin-polarised): 78 s on 16 vCPUs (Intel Xeon).", "r²SCAN single point (22 atoms, 256 k-points, spin-polarised): 59 s on 16 vCPUs (AMD EPYC).", "Together these used 37 vCPU-minutes."]}}